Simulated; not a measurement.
{"title": "Diffusion of Cd through Ti₃SiC₂, by Si vacancies", "series": ["Cd in conducting carbides, on a non-metal's site", "Guests in Ti₃SiC₂, on the Si site"], "method": "Plane-wave PAW DFT in our DFT code, in a neutral periodic cell of the ideal crystal, of fixed size, at 0 K, with no zero-point energy or spin–orbit coupling. The learned potential PET-OMat-S 1.0 proposed starting structures, and gives none of the values. r²SCAN relaxed them with quicker settings: a 2×2×2 k-mesh, a smearing of 0.2 eV, coarser grids, larger cores for a host's late metals, and plane waves that fade out around 390 eV. r²SCAN's energies are single points at those structures, on a 6×6×4 mesh (interpolated from a coarser one) with that cutoff at 390 eV and a search for lower electronic and magnetic states, and are extrapolated from a smearing of 0.1 eV to none. PBEsol, RPBE and optB86b-vdW gave single points on the coarse mesh, with spin only where r²SCAN has moments and with those structures stretched to each one's own lattice, and take r²SCAN's correction for the mesh.", "search": "The potential found 5 forms and tried 33 paths between them. r²SCAN then made 4 relaxations, screened the saddles that could matter by single points, and made 3 climbing-image elastic bands, from bent starts. No saddle's vibrations were calculated. The search allows one vacancy, within 6.1 Å of the guest, and at most one host atom on a wrong site, so it leaves out clusters of vacancies. This is diffusion through the perfect lattice, while in a real film grain boundaries are often much faster.", "definitions": "The migration barrier is the highest saddle of the lowest path found on which the guest can travel without end, over the defect's lowest form. The pair has to travel as a whole, so the vacancy must also get round the guest, or leave it and come back. A binding energy is positive where the two attract. The activation energies are the highest saddle over the lone guest on its site, with and without the cost of making the vacancy, and hold at low temperature while few guests are paired. But where a vacancy costs less than the binding energy, most guests on these sites are paired in equilibrium, so the one with equilibrium vacancies counts from the pair, and equals the migration barrier. Clusters aren't allowed for. A guest that prefers another sort of site has to pay that difference too. A removed host atom joins its own pure element (hexagonal close-packed Ti; diamond-cubic Si; diamond), so energies for different sites aren't for one equilibrium. A relaxation volume is by how much the defect would swell the crystal at a fixed shape (which the bulk modulus also assumes), and directions are on the conventional cell's three axes.", "known_errors": "Against measurements, the main method's activation energies with equilibrium vacancies, taken at a pure element's chemical potential or midway between the two and not at these records' narrower limits, were 51% off on average (2.25 eV, and at worst 101% too high, for Mo in MoSi₂) for 10 cases in TiC, ZrC, NbC, NiAl, MoSi₂, TiSi₂, CoSi₂ and TiN, and 9 were too high. That misses our mark for the values. The other functionals erred alike. The cell's size and the search's limits explain a part. The rest, which wasn't tested, is probably that real samples are off stoichiometry, and diffuse by clusters of defects or along boundaries. So diffusion in a real film may be many decades faster. The barrier wasn't checked apart from the other terms. In tests, a final mesh 1.6 times as dense moved 9 barriers by 0.01 eV on average (0.4% of their size, and 0.03 eV at most), and 21 vacancies' formation energies by 0.03 eV on average (1.4% of their size, and 0.13 eV at most). Cells of twice the size moved 14 barriers by 0.09 eV on average (3.0% of their size, and 0.39 eV at most), and 12 vacancies' formation energies by 0.07 eV on average (2.3% of their size, and 0.29 eV at most). VASP in our DFT code's place moved 7 barriers by 0.01 eV on average (0.3% of their size, and 0.02 eV at most), and 4 vacancies' formation energies by 0.01 eV on average (0.3% of their size, and 0.02 eV at most). The search can miss a lower path or form. Of 53 routes that a test searched again, twice as hard and with other potentials, 4 ended with a saddle or a resting form over 0.1 eV lower, and 2 with one that much higher, by up to 23% of the barrier. Binding energies are less sure in proportion. The denser mesh moved 7 of them by 0.03 eV on average (9% of their size, and 0.06 eV at most), and the larger cells moved 10 by 0.04 eV (10%, and 0.14 eV at most).", "host": {"name": "Ti₃SiC₂", "structure": "layered MAX phase", "space_group": "P6_3/mmc (194)", "r²SCAN lattice constants, Å": [3.067, 3.067, 17.681], "r²SCAN bulk modulus, GPa": 193, "supercell": "192 sites, at least 12.27 Å from their images", "formation energy, eV per atom": {"r²SCAN": -0.97, "PBEsol": -0.93, "RPBE": -0.86, "optB86b-vdW": -0.93}, "r²SCAN mean Bader charges, e": {"Ti": 1.62, "Si": -1.04, "C": -1.92}}, "values": {"migration barrier, eV": {"r²SCAN": 0.8, "PBEsol": 0.8, "RPBE": 0.76, "optB86b-vdW": 0.77}, "vacancy's formation energy, eV": {"against pure Si": {"r²SCAN": 2.04, "PBEsol": 2.48, "RPBE": 1.96, "optB86b-vdW": 2.3}}, "activation energy with equilibrium vacancies, eV": {"against pure Si": {"r²SCAN": 2.88, "PBEsol": 3.29, "RPBE": 2.74, "optB86b-vdW": 3.1}}, "binding energy of the lowest pair, eV": {"r²SCAN": -0.04, "PBEsol": -0.01, "RPBE": -0.02, "optB86b-vdW": -0.03}, "activation energy at a fixed concentration of vacancies, eV": {"r²SCAN": 0.84, "PBEsol": 0.81, "RPBE": 0.78, "optB86b-vdW": 0.8}, "r²SCAN binding energy of a pair 5.31 Å apart, eV": -0.04, "the path's highest hop that moves the guest": {"in which": "the guest moves 2.9 Å", "its top over the lowest pair, eV": {"r²SCAN": 0.8, "PBEsol": 0.79, "RPBE": 0.76, "optB86b-vdW": 0.77}}, "directions": "That barrier is for travel within the (0 0 1) plane or any equivalent. No way in all three dimensions was established. A vacancy that goes further than 6.1 Å from the guest wasn't tried, and might open more directions at that barrier.", "agreement": "r²SCAN, PBEsol, RPBE and optB86b-vdW put the migration barrier from 0.76 to 0.80 eV, a spread of 5% of r²SCAN's value."}, "rates": {"about": "Each is log₁₀ of a rate in s⁻¹, as ν exp(−E/kT) with that functional's energy. ν is 1.9 THz, the frequency in a sine-shaped well of the limiting hop's r²SCAN height, length and mass. That leaves out the entropy and the number of equivalent hops, which can add two or more decades, and an error of 0.1 eV is 0.75 decades at 400 °C.", "one pair's passages over the highest saddle": {"100 °C": {"r²SCAN": 1.5, "PBEsol": 1.5, "RPBE": 2.1, "optB86b-vdW": 1.9}, "400 °C": {"r²SCAN": 6.3, "PBEsol": 6.3, "RPBE": 6.6, "optB86b-vdW": 6.5}, "800 °C": {"r²SCAN": 8.5, "PBEsol": 8.5, "RPBE": 8.7, "optB86b-vdW": 8.7}}}, "the lowest form, in r²SCAN": {"form": "The guest is on a site of Si, 0.0 Å from its centre. Empty site: Si (5.3 Å from the guest).", "guest's nearest atoms' distances, Å": {"Ti": [2.77, 2.77, 2.77, 2.77, 2.77, 2.77], "Si": [3.0, 3.0, 3.04, 3.05, 3.06, 3.06]}, "guest's Bader charge, e": -0.7, "guest's Bader volume, Å³": 20.6, "guest's moment, μB": 0.0, "relaxation volume, Å³": 8.0, "atoms around the guest (x y z from it, Å)": "Ti 1.56 0.90 2.10; Ti 1.56 0.90 -2.10; Ti -1.56 0.90 2.11; Ti -1.56 0.90 -2.11; Ti 0.01 -1.80 2.11; Ti 0.01 -1.80 -2.11; Si -3.00 -0.01 0.00; Si -1.50 -2.60 0.00; Si -1.60 2.58 0.00; Si 1.43 -2.69 0.00; Si 1.57 2.63 0.00; Si 3.06 0.03 0.00"}, "the highest saddle, in r²SCAN": {"on a hop in which": "the guest moves 2.9 Å", "guest's nearest atoms' distances, Å": {"Si": [2.53, 2.85], "Ti": [2.56, 2.56, 2.94, 2.94, 2.94, 2.94], "C": [3.25, 3.25]}, "guest's Bader charge, e": -0.89, "guest's Bader volume, Å³": 25.2, "guest's moment, μB": 0.0, "relaxation volume, Å³": 9.0, "atoms around the guest (x y z from it, Å)": "Si 2.19 1.26 0.00; Ti -1.11 -0.64 2.22; Ti -1.11 -0.64 -2.22; Si -2.46 -1.43 0.00; Ti 0.52 2.03 2.06; Ti 0.52 2.03 -2.06; Ti 2.02 -0.57 2.06; Ti 2.02 -0.57 -2.06; C 0.48 0.28 3.20; C 0.48 0.28 -3.20"}, "path": {"about": "Energies here are r²SCAN's with the quicker settings, over form A, which is the lowest with the final ones. These hops can be repeated without end, and each round advances the guest by 2.66 Å along [1 2 0] on average.", "forms": {"A": {"energy, eV": 0.0, "form": "The guest is on a site of Si, 0.0 Å from its centre. Empty site: Si (5.3 Å from the guest)."}, "B": {"energy, eV": 0.08, "form": "The guest is on a site of Si, 0.08 Å from its centre. Empty site: Si (3.0 Å from the guest)."}}, "hops": [{"from": "A", "to": "B", "in which": "an atom of Si moves 3.03 Å", "top, eV": 0.66}, {"from": "B", "to": "B", "in which": "the guest moves 2.9 Å", "top, eV": 0.77}, {"from": "B", "to": "B", "in which": "an atom of Si moves 2.82 Å", "top, eV": 0.51}, {"from": "B", "to": "A", "in which": "an atom of Si moves 3.03 Å", "top, eV": 0.66}]}, "run_times": ["r²SCAN relaxation of the perfect supercell, in our DFT code (192 atoms): 189 s on 16 vCPUs (AMD EPYC).", "r²SCAN single points at the full cutoff, on the fine mesh with a search for lower electronic states, and on the coarse mesh, in our DFT code, 2 runs (191 to 192 atoms): 1,131 to 1,144 s each on 32 vCPUs (AMD EPYC, Intel Xeon).", "single points in PBEsol, RPBE, optB86b-vdW, in our DFT code, 2 runs (191 to 192 atoms): 349 to 435 s each on 8 vCPUs (AMD EPYC, Intel Xeon).", "relaxations of a reference crystal or molecule in each functional, in our DFT code, 10 runs (2 to 12 atoms): 4 to 38 s each on 8 vCPUs (AMD EPYC, AMD EPYC 9755, Intel Xeon 6975P-C).", "a search for forms and paths with the learned potential PET-OMat-S 1.0, which only proposes structures (191 atoms): 465 s on 8 vCPUs (Intel Xeon).", "a stretch of the search for the lowest path, which is many r²SCAN relaxations and elastic bands, in our DFT code (191 atoms): 97 s on one H100.", "r²SCAN single points at the full cutoff, on the fine mesh with a search for lower electronic states, and on the coarse mesh, in our DFT code, 6 runs (191 to 192 atoms): 51 to 105 s each on one H100.", "single points in PBEsol, RPBE, optB86b-vdW, in our DFT code, 2 runs (191 to 192 atoms): 22 to 106 s each on one H100.", "a search for single sites' forms with the learned potential PET-OMat-S 1.0, which only proposes structures, 2 runs (191 to 192 atoms): 52 to 1,335 s each on 4 vCPUs (AMD EPYC, Intel Xeon).", "r²SCAN relaxations of one site, in our DFT code, 2 runs (191 to 192 atoms): 210 to 291 s each on 8 vCPUs (AMD EPYC, AMD EPYC 9755)."]}